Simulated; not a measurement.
{"formula": "SrInAl", "space_group": "Ima2", "property": "relaxed structure and formation energy", "method": {"name": "r²SCAN", "program": "dft", "known_error": "On alloys and other crystals with few anions or none in our tests, it missed measured formation enthalpies by 0.05 eV per atom and volumes by 1.5% on average. Its competing phases and elements may have used any of our builds. Put on one zero, their energies agreed within 0.13 meV per atom in nine of ten, but about one magnetic run in fifty ended in another state."}, "notes": ["A learned potential took the relaxation's first steps, and DFT finished it. No distortion of lower symmetry was looked for, except any that an order of spins or orbitals brings, so the crystal may be unstable against one.", "The hull is built from a list of measured and predicted phases of these elements, in the same method. Most of those were relaxed by a learned potential and then loosely by DFT, which in a few left the potential's cell as it was.", "The states at the Fermi level are averaged over about 0.1 eV.", "The formation energy is relative to fcc Sr (ferromagnetic in r²SCAN, unlike the real metal; the moments lower that metal by about 8 meV per Sr atom), tetragonal In and fcc Al."], "values": {"formation_energy_eV_per_atom": -0.439, "energy_above_hull_meV_per_atom": 21, "cohesive_energy_eV_per_atom": 3.03, "band_gap_eV": 0.0, "states_at_fermi_level_per_eV_per_atom": 0.22, "unenhanced_sommerfeld_coefficient_mJ_per_K2_per_mol_of_atoms": 0.51, "density_g_per_cm3": 4.63, "volume_Å3_per_atom": 27.43, "magnetic_order": "none", "dimensions_of_bonding": 3, "is_polar": true, "nearest_neighbours_Å": {"Al–Al": 2.81, "In–Al": 2.85, "Sr–In": 3.33}, "neighbours": {"Sr": "6 In at 3.33 to 3.64 Å, 6 Al at 3.38 to 3.71 Å and 4 Sr (2 at 4.11 and 2 at 4.17 Å)", "In": "2 Al at 2.85 and 2.98 Å, 2 In at 2.96 Å and 6 Sr at 3.33 to 3.64 Å", "Al": "2 Al at 2.81 Å, 2 In at 2.85 and 2.98 Å and 6 Sr at 3.38 to 3.71 Å"}, "lowest_mixture_of_other_formulas": [{"formula": "SrAl2", "space_group": "Imma", "share_of_atoms": 0.5, "formation_energy_eV_per_atom": -0.3, "structure_is_from": "the Materials Project"}, {"formula": "SrIn2", "space_group": "P6_3/mmc", "share_of_atoms": 0.5, "formation_energy_eV_per_atom": -0.621, "structure_is_from": "the Materials Project"}], "energy_above_that_mixture_meV_per_atom": 21}, "structure": {"cell": {"a": 4.959, "b": 8.227, "c": 8.067}, "sites": [["Sr", "4b", 0.25, 0.2036, 0], ["In", "4b", 0.25, 0.5982, 0.1881], ["Al", "4b", 0.25, 0.5801, 0.8186]], "relaxed_in": "r²SCAN", "before_relaxation": {"source": "a calculated one from the Alexandria database", "space_group": "Ima2", "cell": {"a": 4.951, "b": 8.34, "c": 8.058}, "sites": [["Sr", "4b", 0.25, 0.2034, 0], ["In", "4b", 0.25, 0.5991, 0.1906], ["Al", "4b", 0.25, 0.5791, 0.8164]]}}, "notes_on_the_results": {"notes": ["Another structure of this formula, one from the Materials Project in space group C2/m, lies 6 meV per atom below the crystal. That structure has a formation energy of −0.445 eV per atom and 27.4 Å³ per atom, and is listed with 6 atoms in its primitive cell. On its own mesh of k-points, that structure's gap is zero in r²SCAN.", "No moments survive from a start with parallel spins.", "Its electrons could fill whole bands, but these overlap the next by at least 0.88 eV."]}, "run_times": {"relaxation_and_ground_state": ["The learned potential PET-MAD, first guess at the structure, which DFT may not use (6 atoms): 9 s on 4 vCPUs (AMD EPYC).", "r²SCAN single point, 4 runs (6 atoms): from 8 s (180 k-points, light settings) to 16 s (576 k-points) on 4 vCPUs (Intel Xeon), summing to 47 s.", "r²SCAN relaxation (6 atoms, 256 k-points, 6 steps): 20 s on 4 vCPUs (Intel Xeon).", "r²SCAN relaxation (6 atoms, 576 k-points, 4 steps): 15 s on 16 vCPUs (Intel Xeon).", "r²SCAN single point with band energies (6 atoms, 288 k-points, bands at 224 k-points): 6 s on 16 vCPUs (AMD EPYC).", "Together these used 11 vCPU-minutes."]}}